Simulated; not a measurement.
{"formula": "C15H13BrO4", "space_group": "P-1", "property": "band gap", "method": {"name": "HSE06, without phonons or spin–orbit coupling, but for the values that name the coupling", "program": "dft", "known_error": "In our tests on crystals of molecules or rare-gas atoms, HSE06's gap was 2 to 4.6 eV narrower than our G₀W₀'s and 3.8 narrower than one measured band gap, though 0.3 above one edge of absorption."}, "notes": ["Coordinates of k are in the reciprocal axes of the conventional cell."], "structure": {"cell": {"a": 6.592, "b": 7.932, "c": 13.235, "alpha": 101.82, "beta": 93.09, "gamma": 109.53}, "sites": [["C", "2i", 0.0133, 0.0645, 0.2322], ["C", "2i", 0.0664, 0.2654, 0.0115], ["C", "2i", 0.0427, 0.8473, 0.0841], ["C", "2i", 0.0485, 0.6611, 0.9185], ["C", "2i", 0.1221, 0.4519, 0.6604], ["C", "2i", 0.2543, 0.1105, 0.4355], ["C", "2i", 0.2593, 0.1466, 0.252], ["C", "2i", 0.2619, 0.8855, 0.1128], ["C", "2i", 0.2698, 0.7009, 0.9441], ["C", "2i", 0.3042, 0.9394, 0.3966], ["C", "2i", 0.3287, 0.2464, 0.367], ["C", "2i", 0.3583, 0.8965, 0.3017], ["C", "2i", 0.3681, 1.0037, 0.2191], ["C", "2i", 0.3748, 0.812, 0.0408], ["C", "2i", 0.4294, 0.6467, 0.6069], ["H", "2i", -0.0365, 0.572, 0.8441], ["H", "2i", 0.0145, 0.5262, 0.6481], ["H", "2i", 0.0885, 0.3904, 0.7267], ["H", "2i", 0.0799, 0.0765, 0.4388], ["H", "2i", 0.1059, 0.3465, 0.5902], ["H", "2i", 0.2392, 0.296, 0.0291], ["H", "2i", 0.2545, 0.3517, 0.3854], ["H", "2i", 0.302, 0.8512, 0.4496], ["H", "2i", 0.3049, 0.2459, 0.203], ["H", "2i", 0.3356, 0.1746, 0.5153], ["H", "2i", 0.359, 0.6442, 0.8885], ["H", "2i", 0.4531, 0.1556, 0.9376], ["H", "2i", 0.4601, 0.9244, 0.7856], ["O", "2i", 0.081, 0.083, 0.8494], ["O", "2i", 0.1043, 0.8759, 0.7168], ["O", "2i", 0.3258, 0.6169, 0.5228], ["O", "2i", 0.3439, 0.5777, 0.6855], ["Br", "2i", 0.4497, 0.6892, 0.2677]], "relaxed_in": "r²SCAN+rVV10", "starting_structure": "a measured one from the Crystallography Open Database"}, "values": {"band_gap_eV": 4.89, "gap_type": "indirect", "valence_top_at": "zone-boundary point k = (0, 0.5, 0)", "conduction_bottom_at": "Γ", "least_direct_gap_eV": 4.95, "least_direct_gap_at": "zone-boundary point k = (0, 0.5, 0)", "band_gap_with_spin_orbit_eV": 4.88}, "ground_state": {"method": "r²SCAN+rVV10", "program": "dft", "energy_above_hull_meV_per_atom": 230, "band_gap_eV": 4.01, "magnetic_order": "none"}, "notes_on_the_results": {"notes": ["The gap with spin–orbit coupling is HSE06's, less the 0.01 eV that the coupling takes from the gap in r²SCAN on this structure.", "The remaining notes are on the crystal's structure and ground state.", "Its volume ends 6% smaller than in the measured structure from which it began. The calculation leaves out thermal and zero-point expansion."]}, "run_times": {"this_property": ["HSE06 single point with band energies (66 atoms, 12 k-points, bands at 6 k-points): 47 s on 32 vCPUs (Intel Xeon).", "r²SCAN single point, 2 runs (66 atoms): 20 s (18 k-points) and 55 s (80 k-points) on 16 vCPUs (Intel Xeon).", "r²SCAN single point with band energies, 2 runs (66 atoms, 18 k-points): 21 s (bands at 39 k-points) and 44 s (bands at 87 k-points) on 16 vCPUs (Intel Xeon).", "r²SCAN+SOC single point with band energies (66 atoms, 18 k-points, with a search for the band edges over many further k-points): 49 s on 16 vCPUs (Intel Xeon).", "Together these used 75 vCPU-minutes.", "Of these, the runs added for a study of the band edges with spin–orbit coupling (methods run: r²SCAN, r²SCAN+SOC) used 50 vCPU-minutes.", "A calculation may also rest on runs that weren't added for it."]}}